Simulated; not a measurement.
{"material": "amorphous Zr₉₀Ti₁₀ oxide", "family": "amorphous high-κ oxides", "design": {"base": "Zr", "second": "Ti", "second_percent": 10, "third": null, "third_percent": 0, "fourth": null, "fourth_percent": 0, "nitrogen": 0}, "nominal_atomic_percent": {"O": 66.67, "Ti": 3.33, "Zr": 30.0}, "method": "One cell of this glass, which learned potentials quenched from the melt and DFT then relaxed. One cell's values scatter about the glass's. Springs kept the hot anions from pairing. So fast a quench leaves more disorder than a real glass has, and the composition may really crystallise or unmix. VASP then calculated the cells in r²SCAN+rVV10 at one k-point, without spin. A cell counts as relaxed if no force is over 0.15 eV/Å. A learned potential proposes how the ions follow a strain or a field, and directions in which it slides are pinned. That can leave one cell's modulus a fifth too high. The moduli are Voigt's averages, an upper bound. Neighbours are counted within 1.32 times the cation's usual distance to its three nearest anions, and their means are over the cations. The mean bond length averages each kind of bond's median. The formation energy is from the elements' crystals and molecules, whose runs had their own cutoff and k-meshes, with no correction. The electrons' responses are plain r²SCAN's. The spectrum is of independent electrons on a finer mesh, with the empty bands raised by HSE06's shift. Tauc's line is fitted where α is 30,000 to 200,000 per cm, and no gap is given where it ends well below the cells' lowest transitions. The index is at 633 nm, from ε∞ in a finite field, with that spectrum's dispersion.", "check_against_measurements": {"summary": "Against measurements on dense films and bulk glasses of oxides and oxynitrides, this method's mean error, and its root-mean-square error in a change, were: density 1% low and 5% (45 cases); Young's modulus 18% low and 21% (29 cases); index 1% high and 3% (34 cases); dielectric constant κ 3% low and 37% (76 cases); Tauc gap 13% low and 23% (31 cases, and 1 with no value). Over amorphous materials of all sorts, they were 1% high and 2% for 50 bond lengths, and 1% high and 13% for 53 coordination numbers. No formation energy or thermal conductivity was compared.", "properties": {"density": {"bar": "met", "least_change_taken_as_resolved": "12%"}, "Young's modulus": {"bar": "missed, with an error in a change of 21% (23% among films), against a bar of 11% and 64% for predicting no change", "least_change_taken_as_resolved": "26%"}, "refractive index": {"bar": "missed, with an error in a change of 4.1% among films, against a bar of 3.5% and 19% for predicting no change", "least_change_taken_as_resolved": "7%"}, "dielectric constant κ": {"bar": "missed, with an error in a change of 37% (45% among films), against a bar of 15% and 90% for predicting no change", "least_change_taken_as_resolved": "57%"}, "Tauc gap": {"bar": "missed, with an error in a change of 23%, against a bar of 9% and 39% for predicting no change", "least_change_taken_as_resolved": "26%"}, "mean bond length": {"bar": "missed, with an error in a change of 2.7% among films, against a bar of 2% and 22% for predicting no change", "least_change_taken_as_resolved": "4%"}, "mean coordination number": {"bar": "missed, with an error in a change of 13% (15% among films), against a bar of 10% and 69% for predicting no change", "least_change_taken_as_resolved": "17%"}}}, "known_limit": "In the comparison with measurements, five of nine films with much La or Zr had a calculated κ of 1.6 to 1.8 times the measured one, though two of LaLuO₃ had a third too little. So a rise in κ that comes from adding either may not be real.", "atoms_in_the_cell": {"O": 68, "Ti": 4, "Zr": 30}, "density_g_per_cm3": 5.388, "youngs_modulus_gpa": 139.671, "mean_coordination": 6.559, "mean_bond_length_angstrom": 2.114, "formation_energy_ev_per_atom": -3.636, "static_dielectric_constant": 23.294, "refractive_index": 2.225, "tauc_gap_ev": 4.568, "bulk_modulus_gpa": 115.982, "shear_modulus_gpa": 53.749, "electronic_dielectric_constant": 4.77, "hse06_gap_between_levels_at_gamma_ev": 4.7, "failures": [], "structure_from_the_learned_potential": {"cubic_cell_side_angstrom": 10.75, "positions_angstrom": {"O": [[10.639, 7.998, 1.207], [2.742, 3.226, 0.699], [7.101, 5.459, 4.522], [2.108, 9.803, 4.565], [4.355, 5.238, 10.402], [1.484, 0.273, 6.812], [8.653, 10.623, 5.902], [8.15, 1.697, 0.344], [7.478, 0.45, 8.426], [6.822, 1.587, 5.92], [6.668, 7.237, 10.621], [7.943, 2.988, 2.926], [4.911, 7.779, 8.42], [7.113, 9.893, 10.63], [0.362, 4.597, 10.086], [4.23, 7.279, 1.266], [2.566, 3.798, 5.666], [7.036, 8.634, 5.122], [9.816, 8.889, 4.287], [1.606, 8.258, 9.936], [5.345, 6.228, 6.104], [9.009, 6.397, 10.711], [4.509, 0.32, 1.29], [7.727, 8.596, 8.115], [0.04, 3.737, 3.772], [4.203, 3.04, 8.974], [10.15, 9.911, 9.481], [4.819, 0.606, 9.139], [4.554, 9.136, 10.388], [10.09, 6.032, 4.969], [8.246, 6.472, 6.798], [6.94, 7.63, 2.424], [5.984, 5.201, 1.796], [3.511, 1.595, 6.533], [6.84, 3.039, 8.118], [4.144, 6.301, 3.573], [2.408, 1.717, 3.804], [1.267, 6.691, 3.189], [7.58, 4.267, 0.261], [8.931, 4.655, 8.571], [4.69, 9.098, 3.075], [2.2, 6.801, 5.522], [10.596, 9.077, 6.72], [2.158, 5.968, 0.434], [2.771, 8.867, 7.479], [7.369, 0.171, 3.047], [9.764, 10.578, 1.032], [9.513, 1.891, 8.929], [2.019, 0.053, 9.79], [2.751, 6.027, 8.491], [8.94, 5.849, 2.498], [5.381, 10.371, 6.865], [10.327, 2.729, 1.258], [4.986, 3.307, 2.984], [6.407, 5.549, 8.476], [0.524, 4.407, 6.741], [5.207, 3.518, 6.12], [10.261, 6.849, 8.413], [1.901, 0.887, 1.405], [10.403, 1.746, 6.166], [2.471, 4.303, 3.094], [10.548, 0.934, 3.47], [4.635, 0.638, 4.43], [2.15, 9.171, 2.115], [5.491, 2.632, 0.489], [8.57, 3.813, 6.06], [4.229, 8.392, 5.346], [1.687, 2.677, 8.746]], "Ti": [[6.425, 3.354, 1.848], [9.846, 5.392, 7.214], [7.477, 6.264, 1.21], [8.565, 0.221, 10.004]], "Zr": [[8.959, 1.174, 2.249], [8.553, 1.751, 7.07], [5.921, 9.587, 8.84], [1.301, 5.145, 4.743], [1.288, 2.719, 2.355], [5.346, 1.746, 7.492], [7.958, 6.758, 8.986], [5.677, 8.98, 1.288], [3.998, 2.791, 4.647], [6.721, 4.758, 6.572], [3.822, 5.251, 1.776], [9.387, 3.372, 10.286], [5.894, 7.117, 4.295], [10.162, 7.38, 3.071], [3.399, 10.251, 6.131], [8.886, 4.453, 4.087], [5.857, 4.014, 9.724], [6.594, 10.651, 4.836], [2.854, 7.917, 3.733], [1.026, 9.603, 8.319], [3.696, 7.029, 6.919], [3.61, 7.337, 10.079], [1.499, 2.458, 6.866], [0.015, 10.632, 5.196], [3.527, 1.338, 10.551], [0.867, 9.884, 0.62], [2.44, 4.321, 9.676], [8.727, 8.47, 6.301], [0.286, 6.652, 10.394], [3.253, 0.058, 2.824]]}}, "structure_relaxed_by_dft": {"cubic_cell_side_angstrom": 10.737, "positions_angstrom": {"O": [[10.63, 7.996, 1.207], [2.743, 3.237, 0.72], [7.088, 5.454, 4.513], [2.102, 9.79, 4.562], [4.356, 5.246, 10.389], [1.493, 0.269, 6.822], [8.638, 10.605, 5.882], [8.13, 1.701, 0.325], [7.455, 0.46, 8.408], [6.807, 1.576, 5.902], [6.642, 7.225, 10.605], [7.942, 2.979, 2.912], [4.907, 7.772, 8.401], [7.117, 9.883, 10.614], [0.366, 4.601, 10.072], [4.232, 7.277, 1.29], [2.58, 3.825, 5.718], [7.037, 8.615, 5.112], [9.826, 8.885, 4.268], [1.618, 8.252, 9.938], [5.316, 6.205, 6.097], [8.995, 6.402, 10.692], [4.514, 0.311, 1.298], [7.722, 8.594, 8.105], [0.043, 3.748, 3.774], [4.2, 3.057, 8.946], [10.119, 9.877, 9.441], [4.795, 0.602, 9.123], [4.56, 9.132, 10.383], [10.068, 6.035, 4.971], [8.226, 6.47, 6.788], [6.918, 7.609, 2.419], [5.966, 5.176, 1.79], [3.504, 1.6, 6.529], [6.84, 3.044, 8.106], [4.126, 6.281, 3.581], [2.368, 1.695, 3.854], [1.284, 6.649, 3.174], [7.57, 4.27, 0.258], [8.913, 4.676, 8.555], [4.689, 9.085, 3.095], [2.172, 6.815, 5.525], [10.607, 9.064, 6.689], [2.161, 5.965, 0.452], [2.774, 8.854, 7.481], [7.341, 0.145, 3.01], [9.769, 10.589, 0.992], [9.509, 1.892, 8.904], [2.014, 0.052, 9.787], [2.716, 6.024, 8.493], [8.937, 5.836, 2.49], [5.375, 10.352, 6.851], [10.317, 2.74, 1.252], [4.988, 3.271, 2.973], [6.382, 5.552, 8.455], [0.505, 4.39, 6.733], [5.21, 3.5, 6.092], [10.264, 6.864, 8.387], [1.916, 0.89, 1.42], [10.4, 1.732, 6.15], [2.509, 4.247, 3.152], [10.527, 0.933, 3.443], [4.626, 0.647, 4.424], [2.159, 9.155, 2.117], [5.469, 2.618, 0.465], [8.555, 3.796, 6.044], [4.223, 8.372, 5.348], [1.691, 2.661, 8.763]], "Ti": [[6.404, 3.324, 1.835], [9.843, 5.411, 7.195], [7.462, 6.249, 1.204], [8.562, 0.213, 9.962]], "Zr": [[8.933, 1.17, 2.223], [8.541, 1.753, 7.039], [5.912, 9.577, 8.821], [1.307, 5.133, 4.758], [1.275, 2.703, 2.377], [5.336, 1.75, 7.485], [7.935, 6.749, 8.966], [5.691, 8.998, 1.298], [3.965, 2.81, 4.634], [6.706, 4.754, 6.554], [3.803, 5.25, 1.782], [9.384, 3.372, 10.26], [5.866, 7.119, 4.303], [10.164, 7.363, 3.069], [3.4, 10.237, 6.131], [8.862, 4.446, 4.075], [5.852, 4.016, 9.703], [6.58, 10.63, 4.824], [2.844, 7.908, 3.727], [1.031, 9.578, 8.306], [3.671, 7.008, 6.924], [3.63, 7.331, 10.087], [1.503, 2.447, 6.878], [0.04, 10.617, 5.172], [3.52, 1.338, 10.544], [0.884, 9.866, 0.63], [2.447, 4.319, 9.678], [8.729, 8.468, 6.29], [0.293, 6.65, 10.37], [3.257, 0.059, 2.842]]}}, "run_times": ["melt and quench on the learned potential PET-MAD-S 1.6 (with VASP's single points, to correct its pressure), 6 runs (99 to 102 atoms): 4,304 to 10,746 s each on 4 vCPUs (AMD EPYC, Intel Xeon).", "r²SCAN+rVV10 relaxation in VASP, 6 runs (99 to 102 atoms): 344 to 1,071 s each on 16 vCPUs (AMD EPYC, Intel Xeon).", "r²SCAN response to a field in VASP, 4 runs (99 to 102 atoms): 1,000 to 2,241 s each on 16 vCPUs (AMD EPYC, Intel Xeon).", "r²SCAN+rVV10 force constants in VASP, 4 runs (99 to 102 atoms): 527 to 995 s each on 16 vCPUs (AMD EPYC, Intel Xeon).", "r²SCAN+rVV10 elastic constants in VASP, 6 runs (99 to 102 atoms): 893 to 1,405 s each on 16 vCPUs (AMD EPYC, Intel Xeon).", "HSE06 levels in VASP, 4 runs (99 to 102 atoms): 194 to 320 s each on 16 vCPUs (AMD EPYC, Intel Xeon).", "r²SCAN optical spectrum in VASP, 4 runs (99 to 102 atoms): 689 to 782 s each on 16 vCPUs (AMD EPYC, Intel Xeon)."]}